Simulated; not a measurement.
{"formula": "MoSe2", "space_group": "P6_3/mmc", "property": "point defect", "of": {"defect": "Se on Mo's site"}, "method": {"name": "r²SCAN+rVV10 supercell at one k-point, searched from several starting structures in PBEsol, corrected for its size, and set against HSE06's band edges, with the energies of the states that are stable or nearly so from a larger supercell of 114 atoms", "program": "VASP 6.6.1, with our DFT code for the band edges and the permittivity, and pydefect 0.10.1 for the correction", "known_error": "This sort of defect wasn't checked systematically, but donors' levels deeper than 0.1 eV were 0.4 eV from measured ones on average, and anion vacancies' 0.6 eV; formation energies were 0.5 eV off for Schottky and Frenkel pairs, nearly all in halides, and a like calculation of neutral oxygen vacancies was 0.8 eV off; those tests had no larger supercell."}, "notes": ["Charges from +2 to −2 were calculated, in a supercell of 54 atoms whose images lie 9.9 Å apart. There, at one mean-value k-point, away from Γ, VASP relaxed 20 defect structures with PBEsol, and then, with r²SCAN+rVV10, the best at each charge that the defect held. A relaxation stops, often at its first step in the second functional, once it is predicted to gain under 4 meV more in the first or 8 meV in the second, and that gain is counted. One that runs out of steps may have up to 50 meV left. The size correction (after Kumagai and Oba) uses a static permittivity of 6.8 to 16.4 by axis."], "caution": "Some of these results are doubtful; see the notes after them.", "structure": {"cell": {"a": 3.305, "c": 13.092}, "sites": [["Mo", "2c", "1/3", "2/3", 0.25], ["Se", "4f", "1/3", "2/3", 0.6234]], "relaxed_in": "r²SCAN+rVV10", "starting_structure": "a calculated one from the Materials Project"}, "values": {"host_band_gap_eV": 1.39, "stable_charges": [0, -1, -2], "further_charges_may_be_stable": true, "transition_levels": [{"charges": "0/-1", "above_valence_band_eV": 0.75, "below_conduction_band_eV": 0.65}, {"charges": "-1/-2", "above_valence_band_eV": 1.34, "below_conduction_band_eV": 0.05}], "formation_energy_with_fermi_level_at_valence_band_top_eV": {"+2": 3.37, "0": 2.98, "-1": 3.73, "-2": 5.08}, "formation_energy_with_fermi_level_in_mid_gap_eV": 2.98, "growth_for_these_energies": {"favours_the_defect": "most", "chemical_potentials_from_elements_at_0_K_eV": {"Se": 0.0, "Mo": -2.27}, "in_equilibrium_with": ["elemental Se"]}, "opposite_growth": {"chemical_potentials_from_elements_at_0_K_eV": {"Se": -1.13, "Mo": 0.0}, "in_equilibrium_with": ["elemental Mo"], "adds_to_formation_energy_eV": 3.4}, "unpaired_electrons": {"0": 0, "-1": 1, "-2": 0}, "capture_of_a_carrier": {"charge_before": -1, "captures": "hole", "zero_phonon_line_eV": 0.75, "relaxation_energy_eV": 0.03, "mean_phonon_energy_meV": null, "huang_rhys_factor": null, "classical_barrier_to_nonradiative_capture_eV": null, "emission_peak_if_radiative_eV": 0.72, "emission_width_at_300_K_eV": 0.09}}, "ground_state": {"method": "r²SCAN+rVV10", "program": "our DFT code", "energy_above_hull_meV_per_atom": 0, "magnetic_order": "none"}, "notes_on_the_results": {"notes": ["Aligned by the mean electrostatic potential, HSE06's valence-band top lies 0.22 eV below r²SCAN+rVV10's, and its conduction-band bottom 0.20 eV above r²SCAN+rVV10's, whose gap is 0.98 eV with the supercell's settings. Unless it is said below, a deep level stays put while those edges move, so its depth changes by that edge's shift.", "With r²SCAN+rVV10, VASP also relaxed the states that are stable or nearly so in a larger supercell, of 114 atoms whose images lie 14.4 Å apart, and corrected them likewise. That changed their energies by +0.07 eV at +1, −0.03 eV at 0, −0.03 eV at −1 and −0.02 eV at −2. The results include those changes, while the structures, the relaxation that follows a capture and any other state's energy are the first cell's. Counting from the valence-band top, the first cell alone gave (0/−1) at 0.75 eV; (−1/−2) at 1.33 eV.", "No positive state was found to be stable in the gap (though the crossing (+1/0) lies only 0.21 eV inside the valence band).", "At a charge of 0, it has 4 Se at 2.53 Å and 2 Mo at 2.74 Å, where Mo had 6 Se at 2.53 Å, and lies 0.7 Å off the site. At a charge of −1, with one unpaired electron and 72% of the atoms' spin on two Mo, it has 4 Se at 2.52 Å and 2 Mo at 2.75 Å, where Mo had 6 Se at 2.53 Å, and lies 0.7 Å off the site. At a charge of −2, it has 4 Se at 2.53 Å and 2 Mo at 2.77 Å, where Mo had 6 Se at 2.53 Å, and lies 0.7 Å off the site.", "At a charge of −1 the defect can capture a hole from the valence-band top, which frees 0.75 eV. The atoms then move, by 1.0 amu^½ Å in mass-weighted distance, and give 0.03 eV to phonons, so the emission peaks at 0.72 eV. They relax too little within the cell for the phonons' energy to be told from noise, but by a classical estimate the band is 0.09 eV wide at half its height at 300 K. As it came, that energy is 25 meV, for a Huang–Rhys factor of 1.2, which is only for information. The two states' parabolas cross 4.1 eV up, which is the classical barrier to capture without light. Any error in HSE06's gap passes into these energies. With so little relaxation the barrier can't be told from noise either. In our tests in GaN, this method's emission peaks were 0.15 to 0.9 eV too low.", "That near the conduction-band bottom, and at so high a charge, (−1/−2) may not lie in the gap at all, given the error of the correction for the cell's size.", "The charge +1 would be stable if its energy weren't taken to move with the valence-band top from r²SCAN to HSE06. In our runs HSE06 gave about two thirds of such defects a positive charge, so any level near that band may be wrong, and +1 may be stable.", "These numbers aren't settled, and are only for information. With the Fermi level at the valence-band top, the formation energy came out at 3.20 eV at a charge of +1.", "At a charge of +2, where it isn't stable, the last carriers may be the band's own, which only so small a cell holds near the defect. The level (−1/−2) lies inside r²SCAN's own conduction band, and would leave the gap if it moved with that edge to HSE06's. Only the nearest neighbours are listed, so longer bonds may be left out.", "The remaining notes are on the crystal's structure and ground state.", "At its size, the gap in r²SCAN+rVV10 is typically 20 to 40% too narrow, by our tests, and can be under half the real one."]}, "run_times": {"this_property": ["Our DFT code, r²SCAN single point, 2 runs (6 atoms): 9 s (98 k-points) and 13 s (363 k-points) on 4 vCPUs (Intel Xeon).", "Our DFT code, r²SCAN single point with band energies, 3 runs (6 atoms): from 6 s (243 k-points, bands at 4 k-points) to 12 s (98 k-points, bands at 18 k-points) on 4 vCPUs, summing to 26 s.", "Our DFT code, HSE06 single point with band energies (6 atoms, 128 k-points, bands at 3 k-points): 28 s on 16 vCPUs (AMD EPYC).", "Our DFT code, r²SCAN DFPT Γ-point phonons, permittivity and Born charges with their ground state (6 atoms, 300 k-points, 300-point k-mesh for the density and further k-points of its own for the field's response): 25 s on 16 vCPUs (AMD EPYC).", "pydefect, finite-size charge corrections, 21 runs: 2 to 3 s each on 4 vCPUs, summing to 46 s.", "Its runs, timed or not, include those on the perfect crystal, and any on an element, but not those behind its hull of competing phases."]}}